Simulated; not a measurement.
{"series": "added X (14.3 per nm², or 1 for each (1×1) cell of the unreconstructed face), on bare Mo(110)", "what_changes": "the halogen X", "about": "These values are gathered from the members' own records, and the series may have further members that aren't given here. A pair of members is compared in the methods that have both. The methods disagree on it if two put it in opposite orders, each by more than any stated margin, and it's otherwise too close to tell if one is within that margin. Signs are counted likewise. A percentage is null where the mean size is within the margin. Agreement between methods doesn't show that they're right.", "quantities": [{"quantity": "the mean energy of 1/2 X₂(g) → X(surface), in eV", "methods_and_checks": ["r²SCAN+rVV10, on the lowest structures that a search on learned potentials and DFT's relaxations found. A mean or a change counts from the starting surface. RPBE and rev-vdW-DF2 are single points on the r²SCAN+rVV10 structures and lattice, and of those only rev-vdW-DF2 has dispersion. The cell keeps the untreated lattice, so a modified layer can be strained. Energies have no zero-point, thermal or spin–orbit terms, and none is a barrier. Against measurements, r²SCAN+rVV10 overbound atoms on metals by a mean 12% of their bonds (28% for halogens), where RPBE erred by 5%, and its shifts of levels were off by 38%. Both missed our marks."], "members": [{"member": "F", "note": "The added atoms lie on the surface, and break none of its back bonds.", "r²SCAN+rVV10": -4.28, "RPBE": -3.53, "rev-vdW-DF2": -3.95}, {"member": "Cl", "note": "Back bonds broken in the cell: 6. Added atoms that lie beneath a neighbour: 2. Atoms other than H, N, O, S and halogens that lie over 1.2 Å from the starting places that they best match: 1 Mo (up to 6.8 Å; 1 lifted by over 1.5 Å, and at most 4.8). A lifted Mo is in a nearly free MoCl₄ molecule, as its one bond to the rest is 2.77 Å long, against 2.25 for its shortest.", "r²SCAN+rVV10": -2.36, "RPBE": -1.71, "rev-vdW-DF2": -2.12}, {"member": "Br", "note": "Back bonds broken in the cell: 6. Added atoms that lie beneath a neighbour: 1. Atoms other than H, N, O, S and halogens that lie over 1.2 Å from the starting places that they best match: 1 Mo (up to 6.7 Å; 1 lifted by over 1.5 Å, and at most 5.4). A lifted Mo is in a nearly free MoBr₄ molecule, as its one bond to the rest is 3.08 Å long, against 2.39 for its shortest. DFT also reached a lower structure, which doesn't count, as MoBr₅ had come off it. The lowest that doesn't count lies 0.07 eV a cell below this one (under 1% of the first reaction's size). Its own record lists a doubt.", "r²SCAN+rVV10": -1.92, "RPBE": -1.24, "rev-vdW-DF2": -1.7}], "agreement": {"margin": 0.03, "all methods": {"on_each_member's_sign": {"agree": 3, "disagree": 0}, "on_each_pair's_order": {"agree": 3, "disagree": 0}}, "RPBE against r²SCAN+rVV10": {"on_each_member's_sign": {"agree": 3, "disagree": 0}, "on_each_pair's_order": {"agree": 3, "disagree": 0}, "mean_difference": 0.693, "mean_absolute_difference_as_percent_of_the_mean_size": 24.3, "mean_absolute_difference_in_changes_between_members_as_percent_of_their_mean_size": 4.2}, "rev-vdW-DF2 against r²SCAN+rVV10": {"on_each_member's_sign": {"agree": 3, "disagree": 0}, "on_each_pair's_order": {"agree": 3, "disagree": 0}, "mean_difference": 0.263, "mean_absolute_difference_as_percent_of_the_mean_size": 9.2, "mean_absolute_difference_in_changes_between_members_as_percent_of_their_mean_size": 4.7}}}, {"quantity": "the change of the work function, in eV", "methods_and_checks": [{"for": ["F"], "about": "r²SCAN+rVV10, on the lowest structures that a search on learned potentials and DFT's relaxations found. A mean or a change counts from the starting surface. RPBE and rev-vdW-DF2 are single points on the r²SCAN+rVV10 structures and lattice, and of those only rev-vdW-DF2 has dispersion. The cell keeps the untreated lattice, so a modified layer can be strained. Energies have no zero-point, thermal or spin–orbit terms, and none is a barrier. Against measurements, r²SCAN+rVV10 overbound atoms on metals by a mean 12% of their bonds (28% for halogens), where RPBE erred by 5%, and its shifts of levels were off by 38%. Both missed our marks."}, {"for": ["Cl", "Br"], "about": "r²SCAN+rVV10, on the lowest structures that a search on learned potentials and DFT's relaxations found. A mean or a change counts from the starting surface. RPBE and rev-vdW-DF2 are single points on the r²SCAN+rVV10 structures and lattice, and of those only rev-vdW-DF2 has dispersion. The cell keeps the untreated lattice, so a modified layer can be strained. Energies have no zero-point, thermal or spin–orbit terms, and none is a barrier. Against measurements, r²SCAN+rVV10 overbound atoms on metals by a mean 12% of their bonds (28% for halogens), where RPBE erred by 5%, and its shifts of levels were off by 38%. Both missed our marks. A rebuilt layer's shift of levels depends on the structure that its search ended in, which all the methods share. In 76 such layers a second search moved it by a mean 22% (0.24 eV) in r²SCAN+rVV10, and by up to 2 eV, with a change of sign. It moved 78 plain overlayers' shifts by a mean 4%, and seven of those by 0.05 to 0.5 eV."}], "members": [{"member": "F", "r²SCAN+rVV10": 1.33, "RPBE": 1.26, "rev-vdW-DF2": 1.26}, {"member": "Cl", "r²SCAN+rVV10": 0.89, "RPBE": 0.94, "rev-vdW-DF2": 0.78}, {"member": "Br", "note": "Its own record lists a doubt.", "r²SCAN+rVV10": 0.55, "RPBE": 0.59, "rev-vdW-DF2": 0.44}], "agreement": {"margin": 0.03, "all methods": {"on_each_member's_sign": {"agree": 3, "disagree": 0}, "on_each_pair's_order": {"agree": 3, "disagree": 0}}, "RPBE against r²SCAN+rVV10": {"on_each_member's_sign": {"agree": 3, "disagree": 0}, "on_each_pair's_order": {"agree": 3, "disagree": 0}, "mean_difference": 0.00667, "mean_absolute_difference_as_percent_of_the_mean_size": 5.8, "mean_absolute_difference_in_changes_between_members_as_percent_of_their_mean_size": 15.4}, "rev-vdW-DF2 against r²SCAN+rVV10": {"on_each_member's_sign": {"agree": 3, "disagree": 0}, "on_each_pair's_order": {"agree": 3, "disagree": 0}, "mean_difference": -0.0967, "mean_absolute_difference_as_percent_of_the_mean_size": 10.5, "mean_absolute_difference_in_changes_between_members_as_percent_of_their_mean_size": 5.1}}}, {"quantity": "the energy to take off MoX₄(g), in eV", "methods_and_checks": ["r²SCAN+rVV10. Each value is one local removal from the lowest structure that a search found, with ligands from within 5 Å. What stays behind was only relaxed, so a value is an upper bound, and can jump by several eV between members with the atom that was within reach and how well its hole heals. All the methods share those structures, so their agreement doesn't make such a jump a trend in etching. None has been checked against a measurement. RPBE and rev-vdW-DF2 are single points on the r²SCAN+rVV10 structures and lattice, and of those only rev-vdW-DF2 has dispersion. The cell keeps the untreated lattice, so a modified layer can be strained. Energies have no zero-point, thermal or spin–orbit terms, and none is a barrier."], "members": [{"member": "F", "note": "Bonds cut: 9 Mo–F and 6 Mo–Mo. It had 2 of its 4 ligands, but by the net change it left 1 of those behind, and took 3 from other atoms.", "r²SCAN+rVV10": 6.5, "RPBE": 3.4, "rev-vdW-DF2": 5.82}, {"member": "Cl", "note": "Bonds cut: 1 Mo–Cl. It had 4 of its 4 ligands already.", "r²SCAN+rVV10": 0.61, "RPBE": -0.53, "rev-vdW-DF2": 0.51}, {"member": "Br", "note": "Bonds cut: 1 Mo–Br. It had 4 of its 4 ligands already. Its own record lists a doubt.", "r²SCAN+rVV10": 0.59, "RPBE": -0.54, "rev-vdW-DF2": 0.48}], "agreement": {"margin": 0.03, "all methods": {"on_each_member's_sign": {"agree": 1, "disagree": 2}, "on_each_pair's_order": {"agree": 2, "disagree": 0, "too_close_to_tell": 1}}, "RPBE against r²SCAN+rVV10": {"on_each_member's_sign": {"agree": 1, "disagree": 2}, "on_each_pair's_order": {"agree": 2, "disagree": 0, "too_close_to_tell": 1}, "mean_difference": -1.79, "mean_absolute_difference_as_percent_of_the_mean_size": 69.7, "mean_absolute_difference_in_changes_between_members_as_percent_of_their_mean_size": 33.3}, "rev-vdW-DF2 against r²SCAN+rVV10": {"on_each_member's_sign": {"agree": 3, "disagree": 0}, "on_each_pair's_order": {"agree": 2, "disagree": 0, "too_close_to_tell": 1}, "mean_difference": -0.297, "mean_absolute_difference_as_percent_of_the_mean_size": 11.6, "mean_absolute_difference_in_changes_between_members_as_percent_of_their_mean_size": 9.8}}}, {"quantity": "the energy to take off MoX₅(g), in eV", "methods_and_checks": ["r²SCAN+rVV10. Each value is one local removal from the lowest structure that a search found, with ligands from within 5 Å. What stays behind was only relaxed, so a value is an upper bound, and can jump by several eV between members with the atom that was within reach and how well its hole heals. All the methods share those structures, so their agreement doesn't make such a jump a trend in etching. None has been checked against a measurement. RPBE and rev-vdW-DF2 are single points on the r²SCAN+rVV10 structures and lattice, and of those only rev-vdW-DF2 has dispersion. The cell keeps the untreated lattice, so a modified layer can be strained. Energies have no zero-point, thermal or spin–orbit terms, and none is a barrier."], "members": [{"member": "Cl", "note": "Bonds cut: 3 Mo–Cl. It had 5 of its 5 ligands already.", "r²SCAN+rVV10": 1.98, "RPBE": 0.13, "rev-vdW-DF2": 1.52}, {"member": "Br", "note": "Bonds cut: 2 Mo–Br. It had 5 of its 5 ligands already. With the rest in its lowest known form it would be 0.82 eV in r²SCAN+rVV10. Its own record lists a doubt.", "r²SCAN+rVV10": 1.12, "RPBE": -0.95, "rev-vdW-DF2": 0.64}], "agreement": {"margin": 0.03, "all methods": {"on_each_member's_sign": {"agree": 1, "disagree": 1}, "on_each_pair's_order": {"agree": 1, "disagree": 0}}, "RPBE against r²SCAN+rVV10": {"on_each_member's_sign": {"agree": 1, "disagree": 1}, "on_each_pair's_order": {"agree": 1, "disagree": 0}, "mean_difference": -1.96, "mean_absolute_difference_as_percent_of_the_mean_size": 126.5, "mean_absolute_difference_in_changes_between_members_as_percent_of_their_mean_size": 25.6}, "rev-vdW-DF2 against r²SCAN+rVV10": {"on_each_member's_sign": {"agree": 2, "disagree": 0}, "on_each_pair's_order": {"agree": 1, "disagree": 0}, "mean_difference": -0.47, "mean_absolute_difference_as_percent_of_the_mean_size": 30.3, "mean_absolute_difference_in_changes_between_members_as_percent_of_their_mean_size": 2.3}}}]}